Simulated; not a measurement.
{"formula": "Ca2Au", "space_group": "C2/m", "property": "orbital make-up of the electronic states", "method": {"name": "r²SCAN, with Löwdin's projections of the states", "program": "our DFT code", "known_error": "In our tests on 61 crystals, our DFT code and VASP agreed within 0.05 eV on a centre and 1 point on a share nine times in ten, but another choice of orbitals often changes a share by 10 to 60% of itself, and typically moves a centre by 0.1 eV, or by 0.3 for an early metal's d and 0.7 for a metal's p."}, "notes": ["Our DFT code projects the states on free atoms' orbitals, made orthogonal by Löwdin's method, and our own script averages over energy, so counts and shares are approximate.", "A shell's centre is the mean energy of the middle 80% of its filled states, over all its element's atoms, and its marks are the means around their 10% and 90% points. Its count includes its share of the bonds, so a formally empty shell has one too.", "Energies are from the Fermi level, and states are counted down to −12 eV. A shell may have gaps between its marks, so its centre is a mean and needn't be a level. Weight in a distant band can pull a mark far out, and the centre too.", "Densities of states are of both spins, and are converged to about 5%, except beside narrow peaks and in dips. Those at the Fermi level are averaged over about 0.1 eV, so beside a steep edge they take in its tail.", "The empty d shell of Ca is projected on for the shares, and not for the counts.", "The d shell of Ca is wide enough to take in part of the neighbours' states, so its weight at the Fermi level can be too high.", "These states are calculated without spin–orbit coupling, which would split Au 5d."], "caution": "Some of these results are doubtful; see the notes after them.", "structure": {"cell": {"a": 13.002, "b": 4.035, "c": 8.694, "beta": 125.58}, "sites": [["Ca", "4i", 0.0818, 0, 0.384], ["Ca", "4i", 0.3272, 0, 0.9197], ["Au", "4i", 0.3769, 0, 0.3128]], "relaxed_in": "r²SCAN", "starting_structure": "a calculated one from the Alexandria database"}, "values": {"filled_shells": {"Au 5d": {"electrons_per_atom": 9.8, "centre_eV": -4.88, "lower_mark_eV": -5.5, "upper_mark_eV": -4.4}}, "states_at_the_fermi_level_per_eV_per_atom": 0.73, "mean_states_per_eV_per_atom_in_ranges_from_the_fermi_level": {"−1.5 to 0 eV": 0.46, "−0.3 to 0 eV": 0.58, "0 to 0.3 eV": 0.73, "0 to 1.5 eV": 0.89}, "shares_at_the_fermi_level_percent": {"Ca 3d": 52, "Au 5d": 1, "the rest": 47}, "states_at_the_fermi_level_per_eV_per_atom_of_its_element": {"Ca 3d": 0.56, "Au 5d": 0.032}}, "ground_state": {"method": "r²SCAN", "program": "our DFT code", "energy_above_hull_meV_per_atom": 35, "magnetic_order": "none"}, "notes_on_the_results": {"notes": ["Within 1.5 eV of the Fermi level the density of states, per eV and atom and averaged over about 0.1 eV, is highest (1.25) at +0.65 eV. Within 1.5 eV of the Fermi level it is lowest (0.33) at −1.15 eV.", "The rest of the states lies in shells that aren't named, such as most elements' outer s, or in no orbital, as between the atoms. At the Fermi level it is so large that the named shells are a poor description. Most metals' empty p shells aren't projected on, so their neighbours' counts and shares take in part of that weight.", "The remaining notes are on the crystal's structure and ground state.", "Another structure of this formula, one from Alexandria in space group Pnma, lies 30 meV per atom below the crystal."]}, "run_times": {"this_property": ["Our DFT code, r²SCAN single point with density of states, 2 runs (6 atoms, 10×10×10 k-mesh, 18×18×18 k-mesh for the density of states): 2.0 to 2.2 min each on 16 vCPUs (Intel Xeon).", "Of these, the runs added for the analysis of the shells (methods run: r²SCAN) used 32 vCPU-minutes.", "Of these, the runs added for the analysis of the Fermi level (methods run: r²SCAN) used 36 vCPU-minutes.", "A calculation may also rest on runs that weren't added for it."]}}